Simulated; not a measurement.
{"formula": "V4GeC2As", "space_group": "P-6m2", "property": "orbital make-up of the electronic states", "method": {"name": "r²SCAN, with Löwdin's projections of the states", "program": "our DFT code", "known_error": "In our tests on 61 crystals, our DFT code and VASP agreed within 0.05 eV on a centre and 1 point on a share nine times in ten, but another choice of orbitals often changes a share by 10 to 60% of itself, and typically moves a centre by 0.1 eV, or by 0.3 for an early metal's d and 0.7 for a metal's p."}, "notes": ["Our DFT code projects the states on free atoms' orbitals, made orthogonal by Löwdin's method, and our own script averages over energy, so counts and shares are approximate.", "A shell's centre is the mean energy of the middle 80% of its filled states, over all its element's atoms, and its marks are the means around their 10% and 90% points. Its count includes its share of the bonds, so a formally empty shell has one too.", "Energies are from the Fermi level, and states are counted down to −17 eV. A shell may have gaps between its marks, so its centre is a mean and needn't be a level. Weight in a distant band can pull a mark far out, and the centre too.", "Densities of states are of both spins, and are converged to about 5%, except beside narrow peaks and in dips. Those at the Fermi level are averaged over about 0.1 eV, so beside a steep edge they take in its tail.", "The rest of the states lies in shells that aren't named, such as most elements' outer s, or in no orbital, as between the atoms. Most metals' empty p shells aren't projected on, so their neighbours' counts and shares take in part of that weight."], "structure": {"cell": {"a": 3.054, "c": 11.658}, "sites": [["V", "2g", 0, 0, 0.3454], ["V", "2h", "1/3", "2/3", 0.1656], ["Ge", "1a", 0, 0, 0], ["C", "2i", "2/3", "1/3", 0.2541], ["As", "1d", "1/3", "2/3", 0.5]], "relaxed_in": "r²SCAN", "starting_structure": "a calculated one from the Open Quantum Materials Database"}, "values": {"filled_shells": {"V 3d": {"electrons_per_atom": 3.9, "centre_eV": -2.91, "lower_mark_eV": -7.0, "upper_mark_eV": -0.5}, "Ge 4s": {"electrons_per_atom": 1.5, "centre_eV": -9.11, "lower_mark_eV": -11.4, "upper_mark_eV": -5.0}, "Ge 4p": {"electrons_per_atom": 2.9, "centre_eV": -3.72, "lower_mark_eV": null, "upper_mark_eV": -1.5}, "C 2p": {"electrons_per_atom": 3.3, "centre_eV": -4.68, "lower_mark_eV": -6.2, "upper_mark_eV": -3.4}, "As 4s": {"electrons_per_atom": 1.6, "centre_eV": -12.13, "lower_mark_eV": -14.2, "upper_mark_eV": -8.0}, "As 4p": {"electrons_per_atom": 3.6, "centre_eV": -4.47, "lower_mark_eV": -7.7, "upper_mark_eV": -1.6}}, "states_at_the_fermi_level_per_eV_per_atom": 0.69, "mean_states_per_eV_per_atom_in_ranges_from_the_fermi_level": {"−1.5 to 0 eV": 0.48, "−0.3 to 0 eV": 0.48, "0 to 0.3 eV": 0.72, "0 to 1.5 eV": 0.98}, "shares_at_the_fermi_level_percent": {"V 3d": 86, "Ge 4p": 5, "As 4p": 3, "C 2p": 3, "Ge 4s": 1, "the rest": 2}, "states_at_the_fermi_level_per_eV_per_atom_of_its_element": {"V 3d": 1.18, "Ge 4s": 0.04, "Ge 4p": 0.26, "C 2p": 0.081, "As 4s": 0.025, "As 4p": 0.18}}, "ground_state": {"method": "r²SCAN", "program": "our DFT code", "energy_above_hull_meV_per_atom": 22, "magnetic_order": "none"}, "notes_on_the_results": {"notes": ["Part of Ge 4p lies far down, among the s bands, which pull its lower mark down to −8.1 eV, so that isn't given as a value.", "Within 1.5 eV of the Fermi level the density of states, per eV and atom and averaged over about 0.1 eV, is highest (1.47) at +1.05 eV. Within 1.5 eV of the Fermi level it is lowest (0.40) at −0.50 eV."]}, "run_times": {"this_property": ["Our DFT code, r²SCAN single point with density of states (8 atoms, 507 k-points, 3,750-point k-mesh for the density of states): 42 s on 4 vCPUs (AMD EPYC)."]}}